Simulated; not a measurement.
{"formula": "CaPd6As4", "space_group": "P-6m2", "property": "electric field gradients and quadrupole couplings", "method": {"name": "r²SCAN", "program": "dft", "known_error": "In our tests on 74 crystals, 83 quadrupole couplings of various elements lay typically 10% from the measured ones, and within 25% four times in five, though small ones can be far off."}, "notes": ["The gradients are for atoms at rest. Vzz is the tensor's principal value of largest size. A coupling is the size of eQVzz/h, for the isotope's tabulated quadrupole moment Q (Stone, IAEA, INDC(NDS)-0833, 2021). A site's number counts its element's sites in the structure's order."], "caution": "Some of these results are doubtful; see the notes after them.", "values": {"sites": {"Ca": {"Vzz_1e21_V_per_m2": -1.33, "asymmetry": 0.0, "isotope": "43Ca", "quadrupole_coupling_size_MHz": 1.31, "highest_NQR_line_MHz": 0.281}, "Pd1": {"Vzz_1e21_V_per_m2": null}, "Pd2": {"Vzz_1e21_V_per_m2": null}, "As1": {"Vzz_1e21_V_per_m2": -2.41, "asymmetry": 0.0, "Vzz_axis": "along c", "isotope": "75As", "quadrupole_coupling_size_MHz": 18.1, "highest_NQR_line_MHz": 9.04}, "As2": {"Vzz_1e21_V_per_m2": 1.51, "asymmetry": 0.26, "Vzz_axis": "along c", "isotope": "75As", "quadrupole_coupling_size_MHz": 11.3, "highest_NQR_line_MHz": 5.73}}}, "structure": {"cell": {"a": 7.396, "c": 3.925}, "sites": [["Ca", "1a", 0, 0, 0], ["Pd", "3j", 0.537, 0.463, 0], ["Pd", "3k", 0.1981, 0.8019, 0.5], ["As", "1c", "1/3", "2/3", 0], ["As", "3k", 0.8149, 0.1851, 0.5]], "relaxed_in": "r²SCAN", "starting_structure": "a calculated one from the Alexandria database"}, "ground_state": {"method": "r²SCAN", "program": "dft", "energy_above_hull_meV_per_atom": 31, "magnetic_order": "none"}, "notes_on_the_results": {"notes": ["In 10²¹ V/m², Vzz comes out as +3.46 (asymmetry 0.46) at Pd1 and +1.42 (asymmetry 0.31) at Pd2. That isn't given as a value, since it's what is left of large parts that cancel, on which our codes have disagreed.", "At As2, a coarser mesh of k-points changes the gradient by 11%.", "By Löwdin's projections, As1's p orbital along the axis of Vzz holds 1.25 electrons, and the two across it 1.20 each on average; As2's p orbital along the axis of Vzz holds 1.22 electrons, and the two across it 1.19 each on average. These counts move charge from anions to cations, so they compare only between sites with like neighbours, and to about 0.03 electron. In our tests an imbalance of under 0.2 electron followed the gradient poorly.", "At Ca, a coarser mesh of k-points may change the gradient by up to a quarter, or by 0.04 × 10²¹ V/m² where it is small."]}, "run_times": {"this_property": ["r²SCAN single point with electric field gradients (11 atoms, 1,296 k-points): 17 s on 16 vCPUs (AMD EPYC).", "r²SCAN single point with electric field gradients (11 atoms, 637 k-points): 30 s on 4 vCPUs (AMD EPYC).", "r²SCAN single point (11 atoms, 637 k-points): 51 s on 4 vCPUs (AMD EPYC).", "Together these used 9.9 vCPU-minutes."]}}